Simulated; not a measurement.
{"title": "Diffusion of W through OsAl, by Al vacancies", "series": ["Guests in OsAl, on the Al site", "W in intermetallic compounds, on a host atom's site"], "method": "Plane-wave PAW DFT in our DFT code, in a neutral periodic cell of the ideal crystal, of fixed size, at 0 K, with no zero-point energy or spin–orbit coupling. The learned potentials PET-MAD-S 1.6 and PET-OMat-S 1.0 proposed starting structures, and give none of the values. r²SCAN relaxed them with quicker settings: a 2×2×2 k-mesh, a smearing of 0.2 eV, coarser grids, larger cores for a host's late metals, and plane waves that fade out around 390 eV. r²SCAN's energies are single points at those structures, on a 5×5×5 mesh (interpolated from a coarser one) with that cutoff at 570 eV and a search for lower electronic and magnetic states, and are extrapolated from a smearing of 0.1 eV to none. PBEsol, RPBE and optB86b-vdW gave single points on the coarse mesh, with spin only where r²SCAN has moments and with those structures stretched to each one's own lattice, and take r²SCAN's correction for the mesh.", "search": "As the barrier was high, each potential led a search of its own. In the one that is kept, the potential found 13 forms and tried 61 paths between them. Over both, r²SCAN made 35 relaxations, screened the saddles that could matter by single points, and made 9 climbing-image elastic bands, from bent starts. No saddle's vibrations were calculated. The search allows one vacancy, within 5.4 Å of the guest, and at most one host atom on a wrong site, so it leaves out clusters of vacancies. This is diffusion through the perfect lattice, while in a real film grain boundaries are often much faster.", "definitions": "The migration barrier is the highest saddle of the lowest path found on which the guest can travel without end, over the defect's lowest form. The pair has to travel as a whole, so the vacancy must also get round the guest, or leave it and come back. A binding energy is positive where the two attract. The activation energies are the highest saddle over the lone guest on its site, with and without the cost of making the vacancy, and hold at low temperature while few guests are paired. But where a vacancy costs less than the binding energy, most guests on these sites are paired in equilibrium, so the one with equilibrium vacancies counts from the pair, and equals the migration barrier. Clusters aren't allowed for. A guest that prefers another sort of site has to pay that difference too. A removed host atom goes to a reservoir at either of two limits. Each is where the host meets that pure element (hexagonal close-packed Os; face-centred cubic Al) or, if that comes first, where the other element's vacancies cost nothing. Each method has its own limits, which are named as in r²SCAN. These are outer bounds, which ignore antisites, the host's other compounds and any that the guest would form. A relaxation volume is by how much the defect would swell a free crystal, and directions are on the conventional cell's three axes.", "known_errors": "Against measurements, the main method's activation energies with equilibrium vacancies, taken at a pure element's chemical potential or midway between the two and not at these records' narrower limits, were 51% off on average (2.25 eV, and at worst 101% too high, for Mo in MoSi₂) for 10 cases in TiC, ZrC, NbC, NiAl, MoSi₂, TiSi₂, CoSi₂ and TiN, and 9 were too high. That misses our mark for the values. The other functionals erred alike. The cell's size and the search's limits explain a part. The rest, which wasn't tested, is probably that real samples are off stoichiometry, and diffuse by clusters of defects or along boundaries. So diffusion in a real film may be many decades faster. The barrier wasn't checked apart from the other terms. In tests, a final mesh 1.6 times as dense moved 9 barriers by 0.01 eV on average (0.4% of their size, and 0.03 eV at most), and 21 vacancies' formation energies by 0.03 eV on average (1.4% of their size, and 0.13 eV at most). Cells of twice the size moved 14 barriers by 0.09 eV on average (3.0% of their size, and 0.39 eV at most), and 12 vacancies' formation energies by 0.07 eV on average (2.3% of their size, and 0.29 eV at most). VASP in our DFT code's place moved 7 barriers by 0.01 eV on average (0.3% of their size, and 0.02 eV at most), and 4 vacancies' formation energies by 0.01 eV on average (0.3% of their size, and 0.02 eV at most). The search can miss a lower path or form. Of 53 routes that a test searched again, twice as hard and with other potentials, 4 ended with a saddle or a resting form over 0.1 eV lower, and 2 with one that much higher, by up to 23% of the barrier. Binding energies are less sure in proportion. The denser mesh moved 7 of them by 0.03 eV on average (9% of their size, and 0.06 eV at most), and the larger cells moved 10 by 0.04 eV (10%, and 0.14 eV at most).", "host": {"name": "OsAl", "structure": "CsCl type", "space_group": "Pm-3m (221)", "r²SCAN lattice constants, Å": [2.998, 2.998, 2.998], "r²SCAN bulk modulus, GPa": 253, "supercell": "108 sites, at least 12.72 Å from their images", "formation energy, eV per atom": {"r²SCAN": -0.44, "PBEsol": -0.35, "RPBE": -0.36, "optB86b-vdW": -0.37}, "r²SCAN mean Bader charges, e": {"Os": -2.29, "Al": 2.29}, "r²SCAN chemical potentials, in eV from the pure elements'": {"Os-rich": {"Os": 0.0, "Al": -0.89}, "Al-rich": {"Os": -0.89, "Al": 0.0}}}, "values": {"migration barrier, eV": {"r²SCAN": 5.72, "PBEsol": 5.45, "RPBE": 5.13, "optB86b-vdW": 5.2}, "vacancy's formation energy, eV": {"against pure Al": {"r²SCAN": 3.09, "PBEsol": 3.01, "RPBE": 2.78, "optB86b-vdW": 2.98}, "Os-rich": {"r²SCAN": 2.2, "PBEsol": 2.31, "RPBE": 2.06, "optB86b-vdW": 2.25}, "Al-rich": {"r²SCAN": 3.09, "PBEsol": 3.01, "RPBE": 2.78, "optB86b-vdW": 2.98}}, "activation energy with equilibrium vacancies, eV": {"Os-rich": {"r²SCAN": 7.94, "PBEsol": 7.73, "RPBE": 7.15, "optB86b-vdW": 7.41}, "Al-rich": {"r²SCAN": 8.82, "PBEsol": 8.43, "RPBE": 7.88, "optB86b-vdW": 8.15}}, "the lone vacancy": "It rebuilds itself, which gains 1.41 eV in r²SCAN with the quicker settings. Empty or shared site: Os. An atom of Os stands on a site of Al.", "binding energy of the lowest pair, eV": {"r²SCAN": -0.02, "PBEsol": 0.02, "RPBE": 0.03, "optB86b-vdW": 0.04}, "activation energy at a fixed concentration of vacancies, eV": {"r²SCAN": 5.74, "PBEsol": 5.42, "RPBE": 5.1, "optB86b-vdW": 5.16}, "the path's highest hop that moves the guest": {"in which": "the guest moves 2.85 Å", "its top over the lowest pair, eV": {"r²SCAN": 5.72, "PBEsol": 5.45, "RPBE": 5.13, "optB86b-vdW": 5.2}}, "directions": "That barrier is for travel in all three dimensions.", "agreement": "r²SCAN, PBEsol, RPBE and optB86b-vdW put the migration barrier from 5.13 to 5.72 eV, a spread of 10% of r²SCAN's value."}, "rates": {"about": "Each is log₁₀ of a rate in s⁻¹, as ν exp(−E/kT) with that functional's energy. ν is 3.8 THz, the frequency in a sine-shaped well of the limiting hop's r²SCAN height, length and mass. That leaves out the entropy and the number of equivalent hops, which can add two or more decades, and an error of 0.1 eV is 0.75 decades at 400 °C.", "one pair's passages over the highest saddle": {"100 °C": {"r²SCAN": -64.6, "PBEsol": -61.0, "RPBE": -56.6, "optB86b-vdW": -57.6}, "400 °C": {"r²SCAN": -30.2, "PBEsol": -28.2, "RPBE": -25.8, "optB86b-vdW": -26.3}, "800 °C": {"r²SCAN": -14.3, "PBEsol": -13.0, "RPBE": -11.5, "optB86b-vdW": -11.8}}}, "the lowest form, in r²SCAN": {"form": "The guest is on a site of Al, 0.09 Å from its centre. Empty or shared site: Os (2.5 Å from the guest). An atom of Os (4.8 Å from the guest) stands on a site of Al.", "guest's nearest atoms' distances, Å": {"Os": [2.58, 2.58, 2.59, 2.64, 2.65, 2.65, 2.65], "Al": [2.93, 2.93, 2.93, 3.05, 3.06, 3.06]}, "guest's Bader charge, e": 1.04, "guest's Bader volume, Å³": 13.8, "guest's moment, μB": 0.0, "relaxation volume, Å³": 1.8, "atoms around the guest (x y z from it, Å)": "Os -1.56 -1.45 1.45; Os 1.45 1.56 1.45; Os 1.46 -1.46 -1.56; Os -1.52 1.52 -1.52; Os -1.56 1.56 1.46; Os -1.56 -1.47 -1.56; Os 1.47 1.56 -1.56; Al -0.04 0.04 2.93; Al 2.93 0.04 -0.03; Al -0.04 -2.93 -0.03; Al -0.05 0.05 -3.05; Al -0.05 3.06 -0.05; Al -3.06 0.05 -0.05"}, "the highest saddle, in r²SCAN": {"on a hop in which": "the guest moves 2.85 Å", "guest's nearest atoms' distances, Å": {"Os": [2.4, 2.41, 2.44, 2.46]}, "guest's Bader charge, e": 1.01, "guest's Bader volume, Å³": 15.0, "guest's moment, μB": 0.0, "relaxation volume, Å³": 4.7, "atoms around the guest (x y z from it, Å)": "Os -1.82 0.00 1.56; Os 1.90 0.00 1.48; Os -1.53 0.00 -1.90; Os 1.63 0.00 -1.84; Al 0.07 1.47 2.83; Al 0.07 -1.47 2.83; Os -1.37 2.81 1.21; Os -1.37 -2.81 1.21; Al -3.00 -1.51 -0.27; Al -3.00 1.51 -0.27; Os 1.48 2.83 1.20; Os 1.48 -2.83 1.20; Al 3.13 -1.52 -0.28; Al 3.13 1.52 -0.28"}, "path": {"about": "Energies here are r²SCAN's with the quicker settings, over form A, which is the lowest with the final ones. These hops can be repeated without end, and each round advances the guest by 1.73 Å along [1 -1 -1] on average.", "forms": {"A": {"energy, eV": 0.0, "form": "The guest is on a site of Al, 0.09 Å from its centre. Empty or shared site: Os (2.5 Å from the guest). An atom of Os (4.8 Å from the guest) stands on a site of Al."}, "B": {"energy, eV": 1.26, "form": "The guest is on a site of Al, 0.05 Å from its centre. Empty site: Al (5.1 Å from the guest)."}, "C": {"energy, eV": 1.36, "form": "The guest is on a site of Al, 0.05 Å from its centre. Empty site: Al (4.2 Å from the guest)."}, "D": {"energy, eV": 1.26, "form": "The guest is on a site of Al, 0.08 Å from its centre. Empty site: Al (2.9 Å from the guest)."}}, "hops": [{"from": "A", "to": "B", "in which": "an atom of Os moves 2.21 Å", "top, eV": 2.18}, {"from": "B", "to": "C", "in which": "an atom of Al moves 3.1 Å", "top, eV": 4.13}, {"from": "C", "to": "D", "in which": "an atom of Al moves 3.05 Å", "top, eV": 4.01}, {"from": "D", "to": "D", "in which": "the guest moves 2.85 Å", "top, eV": 5.79}, {"from": "D", "to": "C", "in which": "an atom of Al moves 3.05 Å", "top, eV": 4.01}, {"from": "C", "to": "B", "in which": "an atom of Al moves 3.1 Å", "top, eV": 4.13}, {"from": "B", "to": "A", "in which": "an atom of Os moves 2.21 Å", "top, eV": 2.18}]}, "run_times": ["r²SCAN relaxation of the perfect supercell, in our DFT code (108 atoms): 31 s on 16 vCPUs (AMD EPYC).", "r²SCAN single points at the full cutoff, on the fine mesh with a search for lower electronic states, and on the coarse mesh, in our DFT code, 6 runs (107 to 108 atoms): 37 to 53 s each on one H100.", "single points in PBEsol, RPBE, optB86b-vdW, in our DFT code, 4 runs (107 to 108 atoms): 12 to 19 s each on one H100.", "relaxations of a reference crystal or molecule in each functional, in our DFT code, 8 runs (1 to 2 atoms): 6 to 20 s each on 8 vCPUs (AMD EPYC).", "a search for forms and paths with the learned potential PET-MAD-S 1.6, which only proposes structures (107 atoms): 1,150 s on 8 vCPUs (AMD EPYC).", "a stretch of the search for the lowest path, which is many r²SCAN relaxations and elastic bands, in our DFT code, 2 runs (107 atoms): 142 to 178 s each on one H100.", "a search for forms and paths with the learned potential PET-OMat-S 1.0, which only proposes structures (107 atoms): 629 s on 8 vCPUs (AMD EPYC).", "a search for single sites' forms with the learned potential PET-MAD-S 1.6, which only proposes structures, 2 runs (107 to 108 atoms): 76 to 162 s each on 4 vCPUs (AMD EPYC, Intel Xeon).", "r²SCAN relaxations of one site, in our DFT code, 2 runs (107 to 108 atoms): 82 to 97 s each on 8 vCPUs (AMD EPYC, Intel Xeon 6975P-C)."]}